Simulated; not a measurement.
{"material": "amorphous SiO₂/largely crystalline HfO₂ with an oxide layer of 50% Pr and 50% Ti, at 3.6×10¹⁴ cations/cm²", "family": "thinner and thicker dipole layers between amorphous silica and largely crystalline hafnia", "design": {"dopant": "Pr", "codopant": "Ti", "share": 50, "cations": 4}, "added_cations_1e14_per_cm2": {"Pr": 1.81, "Ti": 1.81}, "method": "Learned potentials made this structure. NEP89 quenched the two films, and PET-MAD relaxed them, and then, with every mass set to 25 u, melted the middle of the stack at 5000 K, held it at 3200 K for 4.5 ps, cooled it to 1400 K in 9 ps and then to 100 K, and relaxed it. r²SCAN in our DFT code at 500 eV (PAW, Γ point, dipole correction) then relaxed it for up to 12 steps, towards 0.12 eV/Å. Atoms tagged 0 stayed where the potentials put them, and those tagged 2 moved as one body. The undoped stacks' and crystalline oxides' values were calculated beforehand in our DFT code, with the same PAW files. A threshold shift is the vacuum step of a blank, which is the same stack with a layer of HfO₂, less this stack's. The learned potential is poor for open 4f shells, so it melted La in place of Pr, and only the DFT relaxation tells the two apart. There Pr is trivalent, with its 4f electrons held in the core, so their levels are left out of the gap. The blank's layer has as many cations as this one. What HSE06 adds to the blank is taken from a blank with eight. No cell was tested for whether bonds still join the silica to the hafnia.", "check_against_measurements": "At this dose the method failed its check. With La, Al and Y, mean shifts from the blank were 0.165 V off, where predicting no shift gives 0.166, though the three came out in the measured order. From the stack with no layer, which wasn't the check's zero, they were 0.05 V off. The measured values were interpolated or scaled from other doses, and the other elements and quantities are unchecked at this one. No measured shift was compared for Pr. Measured with Ti alone, in other stacks: about +0.25 V for 1 nm of its oxide (Maeng et al., Applied Physics Letters 96, 082905, 2010).", "limits": "There is no silicon channel, gate metal or fixed charge, and the layer was put at the interface by hand. The potentials have no explicit long-range electrostatics. PET-MAD's energies favour large dipoles more than r²SCAN's do, so it probably exaggerates differences between layers. The slab's free faces can set its gap. The melt's height is fixed by an assumed volume for each oxide, which the added thickness mostly repeats.", "note": "This is one small glass. Its step scatters from glass to glass by 0.6 to 1.2 V, depending on the layer, so only the mean of many is a prediction. A state's shares are as our DFT code divides it among the atoms, and another division would give other shares.", "caution": "Some of these results are doubtful; see the notes after them.", "zero_of_the_shifts": "The blank only adds HfO₂ to HfO₂, which should shift nothing, yet its vacuum step lies 0.21 ± 0.05 V from that of the stack with no layer, for an unknown cause. So the zero of these shifts is unsure by about that much, and those from the blank were mostly more negative than the measured ones.", "threshold_shift_of_all_cells_V": {"mean": -0.266, "standard_error": 0.067, "cells": 128, "mean_from_the_stack_with_no_layer": -0.053}, "r2SCAN": {"vacuum_step_hafnia_less_silica_eV": -0.426, "slab_gap_eV": 3.284, "highest_filled_state_shares": {"O": 0.96, "Si": 0.0, "Hf": 0.04, "Pr": 0.0, "Ti": 0.0}, "lowest_empty_state_shares": {"O": 0.22, "Si": 0.0, "Hf": 0.08, "Pr": 0.0, "Ti": 0.7}, "threshold_shift_V": -0.971, "largest_force_left_eV_per_angstrom": 0.111, "dopants": {"Pr": {"effective_coordination_number": 4.44, "oxygen_bond_angstrom": 2.315, "share_of_its_oxygens_on_Si": 0.25, "share_of_its_oxygens_on_Hf": 0.75}, "Ti": {"effective_coordination_number": 4.29, "oxygen_bond_angstrom": 1.866, "share_of_its_oxygens_on_Si": 0.1, "share_of_its_oxygens_on_Hf": 0.9}}, "Si_O_Si_bridges": 44, "oxygens_on_one_Si": 9, "O_O_bonds": 0}, "structure_from_the_learned_potentials": {"cell_angstrom": [10.5, 10.5, 28.0], "elements": "O Si Si Si O O O Si O O O Si Si O Si O Si Si Si O Si O O Si O O O Si Si O O O O O Si O O Si O O Si O O O O Si O O Si O O O O Si O Si O O O Si Si O O Si O O O O O O O O O O O O O O O Hf O O O Hf O O O Hf O O Hf O Hf O O O O Hf O O O Hf O O Hf O O Hf Hf Hf O O O Hf O Hf O O O O O Hf Hf Hf Hf O O O Hf Hf O O Hf O O O Hf Hf Hf O Hf O O O O O O Pr O Ti O O O Ti Pr", "tags": "00111100000110111001000110100110001110100111110011010100111110001101111012212111111212121221211121122221122121122121221212122111122212221121222111111111111", "positions_angstrom": [[3.377, 3.662, 5.898], [4.443, 4.417, 6.882], [7.104, 6.509, 9.054], [3.998, 1.722, 11.792], [7.443, 6.938, 12.21], [1.345, 6.548, 11.792], [4.053, 10.207, 8.346], [3.452, 9.07, 7.343], [10.32, 10.194, 5.711], [0.429, 7.787, 6.994], [9.6, 4.135, 7.209], [4.538, 8.983, 12.198], [4.982, 10.349, 9.641], [0.727, 4.237, 5.254], [8.611, 5.384, 18.074], [4.285, 1.086, 10.36], [0.709, 7.972, 11.301], [1.226, 7.245, 8.343], [0.24, 4.218, 8.328], [3.134, 5.215, 13.137], [5.361, 7.169, 6.826], [0.87, 9.965, 8.166], [9.397, 2.346, 5.22], [8.21, 8.068, 11.307], [0.703, 1.319, 10.027], [4.699, 8.564, 6.439], [8.211, 1.854, 10.792], [9.644, 3.925, 5.622], [10.428, 0.563, 8.841], [1.316, 9.259, 11.983], [9.116, 10.346, 9.399], [4.219, 6.012, 6.759], [7.773, 5.666, 7.853], [6.551, 6.678, 5.834], [1.316, 2.418, 11.018], [4.301, 3.332, 11.191], [9.849, 3.744, 9.6], [0.819, 9.331, 6.666], [4.931, 2.029, 13.139], [2.749, 7.837, 8.181], [1.814, 3.294, 6.1], [8.116, 7.554, 9.771], [2.365, 1.882, 12.095], [5.767, 8.788, 13.173], [9.617, 5.95, 16.95], [2.932, 6.266, 11.936], [6.019, 4.172, 6.489], [0.948, 5.666, 8.439], [7.866, 0.311, 10.283], [6.529, 0.291, 9.384], [9.992, 1.498, 7.588], [9.683, 7.965, 11.934], [1.41, 1.772, 5.69], [3.563, 4.15, 9.976], [2.364, 9.515, 6.215], [7.235, 5.285, 6.344], [3.617, 7.667, 12.311], [1.996, 3.607, 10.159], [0.608, 7.872, 9.696], [9.087, 3.22, 10.903], [7.036, 5.408, 11.763], [4.112, 3.984, 8.406], [5.928, 7.349, 8.354], [10.37, 1.303, 6.006], [6.55, 5.505, 10.207], [10.438, 2.921, 11.889], [1.483, 3.366, 7.698], [7.767, 9.649, 11.435], [4.954, 9.073, 10.619], [8.341, 4.394, 11.689], [3.51, 5.693, 10.496], [8.346, 4.826, 5.227], [8.198, 3.444, 14.349], [3.391, 5.292, 20.962], [10.39, 0.041, 20.959], [5.47, 4.345, 15.512], [6.89, 7.82, 20.772], [4.274, 4.018, 18.131], [1.754, 6.562, 19.026], [10.283, 2.58, 18.528], [5.133, 6.544, 19.114], [1.535, 1.242, 19.211], [9.012, 2.507, 16.848], [10.391, 3.818, 22.348], [3.575, 1.243, 16.904], [8.639, 2.524, 22.719], [9.31, 4.214, 18.905], [1.64, 1.155, 21.242], [0.261, 0.682, 17.051], [5.14, 7.777, 22.727], [3.391, 3.817, 22.345], [8.244, 6.626, 19.061], [5.142, 1.154, 21.242], [0.629, 3.808, 14.886], [9.116, 0.885, 18.998], [10.37, 1.468, 14.399], [3.389, 2.566, 20.758], [8.622, 0.403, 16.877], [4.962, 1.33, 19.109], [1.644, 4.965, 22.779], [3.39, 0.039, 20.956], [8.64, 6.41, 21.259], [1.64, 2.524, 22.712], [1.505, 3.11, 17.531], [1.457, 2.084, 15.74], [8.641, 10.221, 22.776], [10.391, 5.294, 20.966], [6.644, 7.975, 18.66], [10.39, 9.074, 22.354], [3.956, 0.739, 14.616], [7.218, 4.726, 17.464], [5.14, 2.523, 22.714], [10.383, 2.57, 20.761], [0.552, 7.308, 17.273], [5.141, 4.964, 22.777], [0.406, 10.03, 18.785], [10.382, 7.821, 20.773], [8.638, 7.778, 22.734], [7.151, 9.701, 17.697], [6.889, 2.568, 20.759], [0.899, 7.825, 15.5], [8.64, 1.157, 21.244], [7.278, 3.275, 16.059], [5.143, 6.406, 21.255], [6.892, 3.816, 22.347], [5.077, 9.927, 15.587], [4.802, 8.995, 18.539], [3.521, 6.774, 17.07], [5.265, 0.161, 17.52], [3.391, 9.073, 22.351], [6.892, 5.293, 20.964], [1.642, 10.22, 22.773], [3.307, 2.434, 18.573], [5.139, 10.219, 22.774], [1.638, 7.778, 22.726], [8.642, 4.966, 22.78], [5.081, 5.541, 17.242], [4.498, 3.985, 13.761], [6.891, 9.072, 22.353], [9.755, 8.802, 17.747], [1.641, 6.407, 21.256], [6.891, 0.039, 20.959], [3.388, 7.817, 20.77], [6.707, 1.431, 16.484], [6.42, 7.128, 16.858], [6.0, 4.895, 12.824], [1.948, 8.921, 18.217], [6.859, 8.429, 14.981], [3.196, 2.706, 14.835], [9.929, 3.092, 13.886], [2.121, 0.266, 14.89], [8.638, 9.857, 15.198], [3.884, 10.44, 12.64], [3.273, 7.618, 18.683], [0.362, 9.492, 14.101]]}, "structure_after_r2SCAN": {"cell_angstrom": [10.5, 10.5, 28.0], "elements": "O Si Si Si O O O Si O O O Si Si O Si O Si Si Si O Si O O Si O O O Si Si O O O O O Si O O Si O O Si O O O O Si O O Si O O O O Si O Si O O O Si Si O O Si O O O O O O O O O O O O O O O Hf O O O Hf O O O Hf O O Hf O Hf O O O O Hf O O O Hf O O Hf O O Hf Hf Hf O O O Hf O Hf O O O O O Hf Hf Hf Hf O O O Hf Hf O O Hf O O O Hf Hf Hf O Hf O O O O O O Pr O Ti O O O Ti Pr", "tags": "00111100000110111001000110100110001110100111110011010100111110001101111012212111111212121221211121122221122121122121221212122111122212221121222111111111111", "positions_angstrom": [[3.377, 3.662, 5.898], [4.443, 4.417, 6.882], [7.11, 6.514, 9.058], [4.048, 1.732, 11.804], [7.512, 6.906, 12.212], [1.405, 6.576, 11.81], [4.053, 10.207, 8.346], [3.452, 9.07, 7.343], [10.32, 10.194, 5.711], [0.429, 7.787, 6.994], [9.6, 4.135, 7.209], [4.623, 8.976, 12.231], [4.992, 10.336, 9.646], [0.727, 4.237, 5.254], [8.77, 5.421, 18.115], [4.318, 1.072, 10.38], [0.753, 7.988, 11.311], [1.226, 7.245, 8.343], [0.24, 4.218, 8.328], [3.202, 5.214, 13.153], [5.361, 7.169, 6.826], [0.87, 9.965, 8.166], [9.397, 2.346, 5.22], [8.245, 8.06, 11.318], [0.72, 1.316, 10.018], [4.699, 8.564, 6.439], [8.241, 1.834, 10.801], [9.644, 3.925, 5.622], [10.428, 0.563, 8.841], [1.353, 9.291, 11.967], [9.122, 10.34, 9.388], [4.219, 6.012, 6.759], [7.773, 5.666, 7.853], [6.551, 6.678, 5.834], [1.355, 2.403, 11.015], [4.341, 3.323, 11.168], [9.86, 3.732, 9.597], [0.819, 9.331, 6.666], [4.973, 2.069, 13.149], [2.749, 7.837, 8.181], [1.814, 3.294, 6.1], [8.126, 7.558, 9.774], [2.408, 1.867, 12.091], [5.878, 8.749, 13.16], [9.792, 5.986, 17.006], [2.988, 6.276, 11.961], [6.019, 4.172, 6.489], [0.948, 5.666, 8.439], [7.878, 0.298, 10.282], [6.543, 0.272, 9.381], [9.992, 1.498, 7.588], [9.725, 7.98, 11.933], [1.41, 1.772, 5.69], [3.586, 4.153, 9.984], [2.364, 9.515, 6.215], [7.235, 5.285, 6.344], [3.682, 7.671, 12.345], [2.021, 3.601, 10.163], [0.628, 7.868, 9.706], [9.12, 3.199, 10.907], [7.076, 5.395, 11.759], [4.112, 3.984, 8.406], [5.928, 7.349, 8.354], [10.37, 1.303, 6.006], [6.565, 5.507, 10.21], [10.48, 2.908, 11.88], [1.483, 3.366, 7.698], [7.803, 9.643, 11.435], [4.98, 9.068, 10.632], [8.375, 4.378, 11.677], [3.538, 5.693, 10.512], [8.346, 4.826, 5.227], [8.322, 3.495, 14.394], [3.547, 5.325, 21.006], [10.546, 0.074, 21.003], [5.597, 4.362, 15.55], [7.046, 7.852, 20.815], [4.399, 4.053, 18.176], [1.919, 6.586, 19.068], [10.425, 2.621, 18.581], [5.286, 6.567, 19.145], [1.696, 1.271, 19.248], [9.16, 2.551, 16.892], [10.547, 3.851, 22.391], [3.735, 1.277, 16.938], [8.795, 2.557, 22.763], [9.459, 4.254, 18.96], [1.796, 1.187, 21.285], [0.395, 0.731, 17.096], [5.296, 7.809, 22.771], [3.547, 3.849, 22.388], [8.387, 6.661, 19.094], [5.298, 1.186, 21.285], [0.738, 3.831, 14.904], [9.266, 0.916, 19.039], [10.467, 1.491, 14.416], [3.545, 2.598, 20.802], [8.764, 0.431, 16.928], [5.114, 1.363, 19.149], [1.8, 4.997, 22.822], [3.546, 0.071, 21.0], [8.796, 6.443, 21.302], [1.796, 2.557, 22.756], [1.639, 3.136, 17.57], [1.542, 2.125, 15.785], [8.797, 10.254, 22.819], [10.547, 5.327, 21.01], [6.785, 7.997, 18.699], [10.546, 9.106, 22.398], [4.048, 0.764, 14.662], [7.38, 4.765, 17.496], [5.296, 2.556, 22.757], [10.539, 2.602, 20.804], [0.713, 7.368, 17.296], [5.297, 4.996, 22.821], [0.555, 10.068, 18.833], [10.538, 7.854, 20.816], [8.794, 7.81, 22.777], [7.289, 9.71, 17.705], [7.045, 2.6, 20.803], [0.998, 7.885, 15.516], [8.796, 1.19, 21.288], [7.424, 3.305, 16.112], [5.299, 6.438, 21.299], [7.048, 3.849, 22.39], [5.207, 9.976, 15.622], [4.946, 9.026, 18.574], [3.667, 6.803, 17.099], [5.406, 0.202, 17.568], [3.547, 9.105, 22.394], [7.048, 5.325, 21.007], [1.798, 10.252, 22.816], [3.454, 2.455, 18.618], [5.295, 10.252, 22.817], [1.794, 7.81, 22.769], [8.798, 4.998, 22.823], [5.216, 5.567, 17.276], [4.567, 4.006, 13.829], [7.047, 9.104, 22.397], [9.904, 8.85, 17.79], [1.797, 6.44, 21.299], [7.047, 0.072, 21.003], [3.544, 7.85, 20.814], [6.852, 1.464, 16.54], [6.555, 7.157, 16.885], [6.045, 4.863, 12.814], [2.074, 8.936, 18.254], [6.94, 8.541, 15.072], [3.287, 2.723, 14.879], [10.031, 3.119, 13.9], [2.216, 0.297, 14.941], [8.79, 9.891, 15.233], [3.988, 10.444, 12.688], [3.423, 7.636, 18.728], [0.47, 9.561, 14.115]]}, "notes_on_the_results": {"known_limit": "Where our DFT code holds a lanthanide's 4f shell in the core, it uses pslibrary's PAW files with an added f projector. That projector was set by agreement with VASP, so a repeat in VASP isn't wholly independent. "}, "run_times": ["melt and quench of 2 cells with the learned potential PET-MAD, 64 runs (155 atoms): 2,982 to 7,378 s each on 4 vCPUs (AMD EPYC, Intel Xeon).", "r²SCAN relaxation in our DFT code, 128 runs (155 atoms): 131 to 1,157 s each on 16 vCPUs (AMD EPYC, Intel Xeon).", "HSE06 single point in our DFT code, 4 runs (155 atoms): 582 to 663 s each on 16 vCPUs (AMD EPYC)."]}